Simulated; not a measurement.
{"series": "A free film of a compound in the phase rutile (P4₂/mnm) with (110) faces, 4 layers of cations thick, in a 2×1 cell, at its crystal's own lattice, with 2 × (O added as a peroxide) on each face of the cell", "what_changes": "the compound", "about": "These values are gathered from the members' own records, and the series may have further members that aren't given here. A pair of members is compared in the methods that have both. The methods disagree on it if two put it in opposite orders, each by more than any stated margin, and it's otherwise too close to tell if one is within that margin. Signs are counted likewise. A percentage is null where the mean size is within the margin. Agreement between methods doesn't show that they're right.", "quantities": [{"quantity": "the mean surface energy of its two faces, against free O2 at 0 K, in J/m²", "methods_and_checks": ["Single points, in VASP unless another code is named, on r²SCAN+rVV10 structures that the learned potential PET-MAD searched, at 0 K with static nuclei. One-shot HSE06 is HSE06's energy and levels on r²SCAN+rVV10's orbitals, without self-consistency. It hasn't been checked against measurements. A search with twice the effort, from another seed, found a lower form, by over 0.02 J/m², in 3 of 34 films with an ending or moved ions that keep their phase. The largest gain was 0.09 J/m², or 8% of their mean surface energy. The records give the forms so found, but a film with no such start may have missed as much."], "members": [{"member": "TiO2", "r²SCAN+rVV10": 1.57, "r²SCAN": 1.448, "PBEsol": 1.148, "LDA": 1.085, "one-shot HSE06": 1.502, "HSE06": 1.497}, {"member": "SnO2", "r²SCAN+rVV10": 2.059, "r²SCAN": 1.942, "PBEsol": 1.624, "LDA": 1.635, "one-shot HSE06": 1.991}], "agreement": {"margin": 0.02, "all methods": {"on_each_member's_sign": {"agree": 2, "disagree": 0}, "on_each_pair's_order": {"agree": 1, "disagree": 0}}, "r²SCAN against r²SCAN+rVV10": {"on_each_member's_sign": {"agree": 2, "disagree": 0}, "on_each_pair's_order": {"agree": 1, "disagree": 0}, "mean_difference": -0.12, "mean_absolute_difference_as_percent_of_the_mean_size": 6.6, "mean_absolute_difference_in_changes_between_members_as_percent_of_their_mean_size": 1.0}, "PBEsol against r²SCAN+rVV10": {"on_each_member's_sign": {"agree": 2, "disagree": 0}, "on_each_pair's_order": {"agree": 1, "disagree": 0}, "mean_difference": -0.429, "mean_absolute_difference_as_percent_of_the_mean_size": 23.6, "mean_absolute_difference_in_changes_between_members_as_percent_of_their_mean_size": 2.7}, "LDA against r²SCAN+rVV10": {"on_each_member's_sign": {"agree": 2, "disagree": 0}, "on_each_pair's_order": {"agree": 1, "disagree": 0}, "mean_difference": -0.455, "mean_absolute_difference_as_percent_of_the_mean_size": 25.0, "mean_absolute_difference_in_changes_between_members_as_percent_of_their_mean_size": 12.5}, "one-shot HSE06 against r²SCAN+rVV10": {"on_each_member's_sign": {"agree": 2, "disagree": 0}, "on_each_pair's_order": {"agree": 1, "disagree": 0}, "mean_difference": -0.068, "mean_absolute_difference_as_percent_of_the_mean_size": 3.7, "mean_absolute_difference_in_changes_between_members_as_percent_of_their_mean_size": 0.0}}}, {"quantity": "the film's energy over the compound's usual crystal, against free O2 at 0 K, in meV per cation", "methods_and_checks": ["Single points, in VASP unless another code is named, on r²SCAN+rVV10 structures that the learned potential PET-MAD searched, at 0 K with static nuclei. One-shot HSE06 is HSE06's energy and levels on r²SCAN+rVV10's orbitals, without self-consistency. It hasn't been checked against measurements. A search with twice the effort, from another seed, found a lower form, by over 0.02 J/m², in 3 of 34 films with an ending or moved ions that keep their phase. The largest gain was 0.09 J/m², or 8% of their mean surface energy. The records give the forms so found, but a film with no such start may have missed as much."], "members": [{"member": "TiO2", "r²SCAN+rVV10": 468.6, "r²SCAN": 432.2, "PBEsol": 342.8, "LDA": 323.7, "one-shot HSE06": 448.3, "HSE06": 446.7}, {"member": "SnO2", "r²SCAN+rVV10": 690.5, "r²SCAN": 651.0, "PBEsol": 544.7, "LDA": 548.3, "one-shot HSE06": 667.7}], "agreement": {"margin": 3.0, "all methods": {"on_each_member's_sign": {"agree": 2, "disagree": 0}, "on_each_pair's_order": {"agree": 1, "disagree": 0}}, "r²SCAN against r²SCAN+rVV10": {"on_each_member's_sign": {"agree": 2, "disagree": 0}, "on_each_pair's_order": {"agree": 1, "disagree": 0}, "mean_difference": -38.0, "mean_absolute_difference_as_percent_of_the_mean_size": 6.5, "mean_absolute_difference_in_changes_between_members_as_percent_of_their_mean_size": 1.4}, "PBEsol against r²SCAN+rVV10": {"on_each_member's_sign": {"agree": 2, "disagree": 0}, "on_each_pair's_order": {"agree": 1, "disagree": 0}, "mean_difference": -136.0, "mean_absolute_difference_as_percent_of_the_mean_size": 23.4, "mean_absolute_difference_in_changes_between_members_as_percent_of_their_mean_size": 9.0}, "LDA against r²SCAN+rVV10": {"on_each_member's_sign": {"agree": 2, "disagree": 0}, "on_each_pair's_order": {"agree": 1, "disagree": 0}, "mean_difference": -144.0, "mean_absolute_difference_as_percent_of_the_mean_size": 24.8, "mean_absolute_difference_in_changes_between_members_as_percent_of_their_mean_size": 1.2}, "one-shot HSE06 against r²SCAN+rVV10": {"on_each_member's_sign": {"agree": 2, "disagree": 0}, "on_each_pair's_order": {"agree": 1, "disagree": 0}, "mean_difference": -21.5, "mean_absolute_difference_as_percent_of_the_mean_size": 3.7, "mean_absolute_difference_in_changes_between_members_as_percent_of_their_mean_size": 1.1}}}, {"quantity": "the film's gap, in eV", "methods_and_checks": ["Single points, in VASP unless another code is named, on r²SCAN+rVV10 structures that the learned potential PET-MAD searched, at 0 K with static nuclei. One-shot HSE06 is HSE06's energy and levels on r²SCAN+rVV10's orbitals, without self-consistency. The crystals' ionisation energies in HSE06, one-shot or self-consistent, against 9 from photoemission on oxides and GaN: 7% off on average (our mark is 10%), and 3 are too large in size; the changes between them are 71% off (mark 50%), and 24 of 27 go the right way. This missed our marks. A search with twice the effort, from another seed, found a lower form, by over 0.02 J/m², in 3 of 34 films with an ending or moved ions that keep their phase. The largest gain was 0.09 J/m², or 8% of their mean surface energy. The records give the forms so found, but a film with no such start may have missed as much. One-shot gaps are wider than self-consistent ones by 10% in TiO2, 32% in CeO2, and within 5% of them in our other compounds that had both."], "members": [{"member": "TiO2", "r²SCAN+rVV10": 2.51, "one-shot HSE06": 4.15, "HSE06": 3.72}, {"member": "SnO2", "r²SCAN+rVV10": 0.7, "one-shot HSE06": 1.82}], "agreement": {"margin": 0.05, "all methods": {"on_each_member's_sign": {"agree": 2, "disagree": 0}, "on_each_pair's_order": {"agree": 1, "disagree": 0}}, "one-shot HSE06 against r²SCAN+rVV10": {"on_each_member's_sign": {"agree": 2, "disagree": 0}, "on_each_pair's_order": {"agree": 1, "disagree": 0}, "mean_difference": 1.38, "mean_absolute_difference_as_percent_of_the_mean_size": 86.0, "mean_absolute_difference_in_changes_between_members_as_percent_of_their_mean_size": 28.7}}}, {"quantity": "the crystal's ionisation energy through the film's faces, as their mean, in eV", "methods_and_checks": ["Single points, in VASP unless another code is named, on r²SCAN+rVV10 structures that the learned potential PET-MAD searched, at 0 K with static nuclei. One-shot HSE06 is HSE06's energy and levels on r²SCAN+rVV10's orbitals, without self-consistency. The crystals' ionisation energies in HSE06, one-shot or self-consistent, against 9 from photoemission on oxides and GaN: 7% off on average (our mark is 10%), and 3 are too large in size; the changes between them are 71% off (mark 50%), and 24 of 27 go the right way. This missed our marks. A search with twice the effort, from another seed, found a lower form, by over 0.02 J/m², in 3 of 34 films with an ending or moved ions that keep their phase. The largest gain was 0.09 J/m², or 8% of their mean surface energy. The records give the forms so found, but a film with no such start may have missed as much. One-shot gaps are wider than self-consistent ones by 10% in TiO2, 32% in CeO2, and within 5% of them in our other compounds that had both."], "members": [{"member": "TiO2", "r²SCAN+rVV10": 7.74, "one-shot HSE06": 8.41, "HSE06": 8.52}, {"member": "SnO2", "r²SCAN+rVV10": 8.54, "one-shot HSE06": 9.41}], "agreement": {"margin": 0.05, "all methods": {"on_each_member's_sign": {"agree": 2, "disagree": 0}, "on_each_pair's_order": {"agree": 1, "disagree": 0}}, "one-shot HSE06 against r²SCAN+rVV10": {"on_each_member's_sign": {"agree": 2, "disagree": 0}, "on_each_pair's_order": {"agree": 1, "disagree": 0}, "mean_difference": 0.77, "mean_absolute_difference_as_percent_of_the_mean_size": 9.5, "mean_absolute_difference_in_changes_between_members_as_percent_of_their_mean_size": 25.0}}}, {"quantity": "the energy of the change from the bare film, against free O2 at 0 K, in eV for each (O added as a peroxide)", "methods_and_checks": ["Single points, in VASP unless another code is named, on r²SCAN+rVV10 structures that the learned potential PET-MAD searched, at 0 K with static nuclei. One-shot HSE06 is HSE06's energy and levels on r²SCAN+rVV10's orbitals, without self-consistency. It hasn't been checked against measurements. A search with twice the effort, from another seed, found a lower form, by over 0.02 J/m², in 3 of 34 films with an ending or moved ions that keep their phase. The largest gain was 0.09 J/m², or 8% of their mean surface energy. The records give the forms so found, but a film with no such start may have missed as much."], "members": [{"member": "TiO2", "r²SCAN+rVV10": 0.879, "r²SCAN": 1.016, "PBEsol": 0.746, "LDA": 0.375, "one-shot HSE06": 1.241, "HSE06": 1.217}, {"member": "SnO2", "r²SCAN+rVV10": 0.729, "r²SCAN": 0.855, "PBEsol": 0.654, "LDA": 0.388, "one-shot HSE06": 1.041}], "agreement": {"margin": 0.03, "all methods": {"on_each_member's_sign": {"agree": 2, "disagree": 0}, "on_each_pair's_order": {"agree": 0, "disagree": 0, "too_close_to_tell": 1}}, "r²SCAN against r²SCAN+rVV10": {"on_each_member's_sign": {"agree": 2, "disagree": 0}, "on_each_pair's_order": {"agree": 1, "disagree": 0}, "mean_difference": 0.132, "mean_absolute_difference_as_percent_of_the_mean_size": 16.4, "mean_absolute_difference_in_changes_between_members_as_percent_of_their_mean_size": 7.3}, "PBEsol against r²SCAN+rVV10": {"on_each_member's_sign": {"agree": 2, "disagree": 0}, "on_each_pair's_order": {"agree": 1, "disagree": 0}, "mean_difference": -0.104, "mean_absolute_difference_as_percent_of_the_mean_size": 12.9, "mean_absolute_difference_in_changes_between_members_as_percent_of_their_mean_size": 38.7}, "LDA against r²SCAN+rVV10": {"on_each_member's_sign": {"agree": 2, "disagree": 0}, "on_each_pair's_order": {"agree": 0, "disagree": 0, "too_close_to_tell": 1}, "mean_difference": -0.422, "mean_absolute_difference_as_percent_of_the_mean_size": 52.5, "mean_absolute_difference_in_changes_between_members_as_percent_of_their_mean_size": 108.7}, "one-shot HSE06 against r²SCAN+rVV10": {"on_each_member's_sign": {"agree": 2, "disagree": 0}, "on_each_pair's_order": {"agree": 1, "disagree": 0}, "mean_difference": 0.337, "mean_absolute_difference_as_percent_of_the_mean_size": 41.9, "mean_absolute_difference_in_changes_between_members_as_percent_of_their_mean_size": 33.3}}}, {"quantity": "the mean surface stress, in N/m", "methods_and_checks": ["Single points, in VASP unless another code is named, on r²SCAN+rVV10 structures that the learned potential PET-MAD searched, at 0 K with static nuclei. One-shot HSE06 is HSE06's energy and levels on r²SCAN+rVV10's orbitals, without self-consistency. It hasn't been checked against measurements. A search with twice the effort, from another seed, found a lower form, by over 0.02 J/m², in 3 of 34 films with an ending or moved ions that keep their phase. The largest gain was 0.09 J/m², or 8% of their mean surface energy. The records give the forms so found, but a film with no such start may have missed as much."], "members": [{"member": "TiO2", "r²SCAN+rVV10": -0.36}, {"member": "SnO2", "r²SCAN+rVV10": 3.23}]}]}